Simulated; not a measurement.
{"film": "amorphous In–Ga–Zn oxide (In:Ga:Zn = 3:1:2)", "defect": "an oxygen vacancy", "method": "Plane-wave PAW DFT in VASP 6.6.1, with the potentials In_d, Ga_d_GW, Zn, O and H, at 450 eV, in a periodic amorphous cell of about 72 metal atoms, made self-consistent at the one k-point (¼, ¼, ¼). Each run begins with a rough one in PBEsol, which in a charged cell gives a BRMIX warning, as it starts from neutral atoms. Every run is a single point at a structure that r²SCAN relaxed in our DFT code, in a cell that a learned potential had quenched. A defect's structure is a minimum from a search about one site. It needn't be the lowest there, nor its charge the stable one. The cell has one defect for about 100 O, and a uniform background cancels any charge. Its O are matched to the perfect film's by the least movement, which also names any vacant site, and a distance from the defect is from the nearest of that site and its H. The O K edge is the absorption of X-rays by one O's 1s electron, in the dipole approximation, as the mean of three polarisations. The cell is made self-consistent, without spin, with a whole 1s electron or half of one taken from that O and from the cell, in the meta-GGA r²SCAN or LAK. With that density held, the empty levels are found at four special k-points. A line's energy is its level, plus the cost in total energy of the whole hole in the same functional, plus one constant for each method, which puts crystalline ZnO's highest peak at 537.6 eV, the median of seven published spectra, which span 1.1 eV. Lines are Gaussians, 1 eV wide at half height, and there are no vibrations or excitations of a second electron. Everything is for 528 to 548 eV. The edge is where the cross-section first reaches 0.25 Mb, the mean energy is weighted by it, and a peak is a maximum that stands out by 3% of the highest. An initial-state shift is the depth of r²SCAN's 1s level with no hole, less the mean in the perfect cell. For that, the levels of the half of the atoms that lie furthest from the defect are aligned with the perfect cell's. The O is the hydroxyl's, or at a vacancy the one within 4 Å whose level the vacancy changes most, up or down. It's compared with the O at the same site of the perfect film. A film's spectrum would be the mean over all its O. In, Ga and Zn count as bonded to O within 2.65, 2.35 and 2.5 Å, and to H within 2.45, 2.2 and 2.25, and H to O within 1.3.", "film's_making": "The film is modelled by 7 cubic, periodic and stoichiometric cells of 168 atoms, with no surface and no hydrogen of their own. A learned potential cooled each from a melt, at 10 K/ps from 1,900 to 700 K, at no pressure. 1 more of this film's cells was dropped for beginning to crystallise. r²SCAN relaxed the cells to zero pressure, though a cube keeps a shear stress of about 1 GPa, and aged them: it put a vacancy (neutral, and +2) or a proton at each O, or a hydride beside each metal atom, relaxed, undid that and relaxed again, and kept any form that was over 0.04 eV lower with no O–O or metal–metal bond. A wider search can still find lower ones. A sputtered or ALD film isn't made so, and its structure may differ.", "known_errors": "At three sites in r²SCAN with a whole hole, a 3×3×3 mesh in place of the four k-points changed the cross-section by 1% on average, and moved the edge and peaks by at most 0.1 eV, though a faint peak can come or go. No larger cell was tried, and no second code has repeated a spectrum.", "lab_check": "Six measured peaks of crystalline β-Ga₂O₃, In₂O₃ and Mg(OH)₂ were compared with our nearest ones. On the scale that we had fixed beforehand, from the highest peaks of ZnO and MgO, r²SCAN's with a whole hole were 1.0 eV off on average, or 30% of the peaks' spacing, which misses our bar of 15%. That matched different peaks of MgO, so after seeing the spectra we set the scale here on ZnO alone. On it the miss is 0.5 eV (15%) with a whole hole in either functional, which is no fresh test. Half a hole does as well on the oxides, but gives no separate first peak in the hydroxide. The heights weren't checked, and we found no measured spectrum of a film like these or of a defect.", "series": "O K edges: oxygen vacancies in amorphous In–Ga–Zn oxide (In:Ga:Zn = 3:1:2)", "cell": {"name": "cell 6, site 148", "atoms_with_no_defect": "In36 Ga12 Zn24 O96", "side_Å": 12.86, "film's_density_g/cm³": 6.19}, "charge": "0", "metals_about_the_vacant_site_in_the_perfect_film": "InZn2", "atoms_within_4_Å_of_the_defect_or_described_below,_by_their_numbers_in_this_cell,_xyz_in_Å": "the vacant site: 0.00 0.00 0.00; Zn 58: -1.41 -0.24 -0.84; Zn 71: -0.65 0.03 1.68; In 10: 1.22 -1.37 0.06; O 83: -1.71 1.63 -1.47; O 108: -1.35 1.85 1.92; O 100: 3.08 0.05 0.38; O 72: -3.16 -0.11 0.08; O 141: 2.02 1.80 -1.72; O 139: 1.97 -1.23 -2.25; In 11: 0.06 2.55 -1.99; O 82: -1.80 -1.50 -2.23; O 73: -1.90 -1.39 2.31; O 143: 2.02 2.18 1.49; O 125: 0.92 -2.49 1.99; O 158: 0.67 0.02 3.27; O 135: 0.44 -3.18 -1.05; Ga 37: 2.91 1.85 -0.12; Zn 50: -0.84 -3.04 1.65; Zn 67: -2.99 1.88 0.56; O 101: 0.32 0.81 -3.54; Ga 40: 2.04 0.45 -3.02; In 14: 0.09 -2.41 -2.97; In 25: 0.32 3.31 1.92; O 75: -0.15 3.85 -0.28; In 12: 2.73 0.57 2.69", "O": "atom 83", "is": "the most changed O within 4 Å", "neighbours_(and_how_many_O_each_metal_has)": "Ga at 1.85 Å (4 O), Zn at 2.00 Å (3 O), In at 2.05 Å (5 O), Zn at 2.42 Å (6 O)", "from_the_defect_Å": 2.78, "in_the_perfect_film": "Ga at 1.83 Å (4 O), Zn at 1.97 Å (4 O), In at 2.05 Å (5 O), Zn at 2.42 Å (6 O)", "moved_from_there_Å": 0.16, "initial-state_shift_in_r²SCAN_eV": 0.32, "of_which_the_change_from_the_perfect_film_eV": 0.18, "absorption_in_the_perfect_film": {"cross-section_in_Mb_at_every_0.5_eV_from_528_eV": {"r²SCAN, whole hole": "0.00 0.00 0.00 0.00 0.00 0.01 0.04 0.11 0.21 0.34 0.47 0.62 0.79 0.96 1.09 1.15 0.97 0.79 0.76 0.73 0.67 0.63 0.62 0.59 0.56 0.57 0.63 0.58 0.45 0.37 0.32 0.30 0.32 0.34 0.37 0.37 0.36 0.36 0.38 0.39 0.37", "r²SCAN, half a hole": "0.00 0.00 0.00 0.00 0.01 0.03 0.07 0.13 0.25 0.37 0.44 0.52 0.67 0.86 1.07 1.22 1.13 0.96 0.89 0.88 0.85 0.83 0.80 0.72 0.68 0.78 0.81 0.69 0.59 0.50 0.43 0.40 0.39 0.42 0.43 0.41 0.40 0.43 0.46 0.44 0.43", "LAK, whole hole": "0.00 0.00 0.00 0.00 0.00 0.01 0.05 0.13 0.22 0.34 0.48 0.66 0.84 1.00 1.09 1.09 0.90 0.76 0.71 0.68 0.61 0.57 0.57 0.55 0.53 0.55 0.62 0.57 0.44 0.36 0.31 0.30 0.32 0.35 0.38 0.36 0.35 0.35 0.37 0.38 0.35"}, "peaks_in_eV_(and_Mb)": {"r²SCAN, whole hole": "535.4 (1.15), 541.1 (0.64)", "r²SCAN, half a hole": "535.5 (1.22), 540.8 (0.83)", "LAK, whole hole": "535.2 (1.11), 541.1 (0.62)"}, "edge_eV": {"r²SCAN, whole hole": 532.16, "r²SCAN, half a hole": 532.01, "LAK, whole hole": 532.13}, "mean_energy_eV": {"r²SCAN, whole hole": 538.73, "r²SCAN, half a hole": 539.01, "LAK, whole hole": 538.67}}, "absorption_with_the_defect": {"cross-section_in_Mb_at_every_0.5_eV_from_528_eV": {"r²SCAN, whole hole": "0.00 0.00 0.00 0.00 0.00 0.01 0.05 0.15 0.25 0.38 0.62 0.96 1.04 0.91 0.93 0.97 0.79 0.66 0.61 0.57 0.61 0.64 0.61 0.62 0.61 0.59 0.63 0.59 0.48 0.41 0.34 0.31 0.33 0.34 0.35 0.35 0.33 0.32 0.35 0.39 0.40", "r²SCAN, half a hole": "0.00 0.00 0.00 0.00 0.01 0.03 0.09 0.18 0.31 0.43 0.57 0.75 0.87 0.99 1.12 1.15 1.04 0.85 0.70 0.68 0.73 0.73 0.74 0.76 0.74 0.79 0.80 0.71 0.62 0.52 0.44 0.42 0.40 0.41 0.40 0.38 0.36 0.37 0.42 0.43 0.45", "LAK, whole hole": "0.00 0.00 0.00 0.00 0.00 0.01 0.07 0.17 0.25 0.39 0.66 1.01 1.03 0.89 0.91 0.91 0.74 0.64 0.58 0.54 0.58 0.60 0.57 0.58 0.58 0.57 0.61 0.58 0.47 0.40 0.33 0.30 0.32 0.34 0.35 0.34 0.32 0.31 0.34 0.38 0.39"}, "peaks_in_eV_(and_Mb)": {"r²SCAN, whole hole": "533.8 (1.06), 535.3 (0.98), 538.4 (0.64), 541.1 (0.63), 545.2 (0.36)", "r²SCAN, half a hole": "535.3 (1.16), 540.8 (0.81)", "LAK, whole hole": "533.7 (1.07), 535.2 (0.93), 538.3 (0.61), 541.1 (0.62), 545.1 (0.35)"}, "edge_eV": {"r²SCAN, whole hole": 531.99, "r²SCAN, half a hole": 531.78, "LAK, whole hole": 531.99}, "mean_energy_eV": {"r²SCAN, whole hole": 538.59, "r²SCAN, half a hole": 538.8, "LAK, whole hole": 538.54}}, "change_from_the_perfect_film_eV": {"edge": {"r²SCAN, whole hole": -0.17, "r²SCAN, half a hole": -0.23, "LAK, whole hole": -0.14}, "mean energy": {"r²SCAN, whole hole": -0.14, "r²SCAN, half a hole": -0.22, "LAK, whole hole": -0.13}}, "run_times": ["r²SCAN ground state, with core levels and field gradients, in VASP, 2 runs (167 to 168 atoms): 642 to 914 s each on 16 vCPUs (AMD EPYC, Intel Xeon).", "r²SCAN single point with a core hole, and its absorption at that density, in VASP, 2 runs (167 to 168 atoms): 1,772 to 2,218 s each on 16 vCPUs (AMD EPYC).", "r²SCAN single point with half a core hole, and its absorption at that density, in VASP, 2 runs (167 to 168 atoms): 1,373 to 2,772 s each on 16 vCPUs (AMD EPYC).", "LAK single point with a core hole, and its absorption at that density, in VASP, 2 runs (167 to 168 atoms): 2,434 to 3,121 s each on 16 vCPUs (AMD EPYC, Intel Xeon).", "LAK ground state, with core levels and field gradients, in VASP, 2 runs (167 to 168 atoms): 551 to 1,021 s each on 16 vCPUs (AMD EPYC)."]}